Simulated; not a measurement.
{"title": "NF₃ breaking its N–F bond, on bare Ge(100), with buckled dimers (p(2×2))", "sort": "an etchant's dissociation", "process": "chemical etching, by neutral molecules or atoms in a vacuum, with no ions, light or solvent", "equation": "the surface + NF₃(g) → F (on 1 Ge) + NF₂ (on 1 Ge)", "notation": "A star marks an atom that is bound to the rest of the solid, a dot a dangling bond, and (g) one molecule or atom in the gas.", "surface": "bare Ge(100), with buckled dimers (p(2×2)).", "molecules": ["NF₃, nitrogen trifluoride"], "series": [{"series": "A molecule breaks one of its bonds on a bare surface (the surface: bare Ge(100), with buckled dimers (p(2×2)))", "what_changes": "the etchant", "here": "NF₃"}, {"series": "A molecule breaks one of its bonds on a bare surface (the etchant: NF₃)", "what_changes": "the surface and its site", "here": "bare Ge(100), with buckled dimers (p(2×2))"}], "method": {"slab": "The slab was cut from the bulk crystal, with 7 atomic layers and an H-capped back. The lowest 2 layers and their H are held. For this record DFT relaxed all but the 32 held atoms of the slab's 72 (Ge₅₆H₁₆), in a periodic cell of 11.31 by 11.31 Å at 90° (1.28 nm²) that is 27.5 Å high.", "dft": "Plane-wave PAW DFT, with a cutoff of 570 eV (around which the plane waves fade out), a 2×2 mesh of k-points shifted from Γ by 0.5 and 0.5 of a step, Gaussian smearing of 0.01 eV and a dipole correction. Each gas is one molecule in a box, at the same cutoff. Structures were converged on r²SCAN+rVV10's own forces, to 0.03 eV/Å unless a doubt says otherwise, by our optimiser, in which a learned potential only chooses the next point. Each energy is then a single point with a search for lower electronic states, magnetic ones included. The values in HSE06-D3(BJ), rev-vdW-DF2 and RPBE are such single points on r²SCAN+rVV10's structures, and not those methods' own minima or saddles. RPBE has no dispersion term, so can put a state that dispersion binds, as it does a large adsorbed molecule, far too high.", "search": "Paths were searched with the potential PET-MAD (PET-MAD-S 1.6, learned from r²SCAN without spin), with D3(BJ) added. From 8 choices of reacting atoms it relaxed 112 poses with the bonds half made, tried to climb from 16 of them to saddles, and drove the bonds from 10 other starts, and found 10 paths, repeats included. The choices were of these sorts: with only F drawn to Ge; with F drawn to Ge and N to Ge. 5 of the lowest paths were then tried in DFT. The record gives one that runs downhill from the gas if there is one, and otherwise the lowest, preferring those without side reactions. Each saddle has a negative curvature in DFT, and was followed down on both sides. A lower path, or another reaction altogether, may exist. Any barrier between the gas and the path's start wasn't searched for in DFT. Beside those counts, a second search from 40 new starts, with another learned potential, offered DFT no further path. The lowest product was sought from poses of the whole gas, and then by 641 relaxations in another learned potential, with the fragments set down at random sites or as in like cases' products. DFT relaxed 4 of the forms that those searches gave. The times that are listed leave out those searches' runs on the potentials.", "zero_point_terms": "They are harmonic, from the vibrations of 9 atoms at and around the reacting bonds, with all the others held.", "warnings": "The optimiser's points go through the program's interface for dynamics, which can warn of a trajectory's energy whenever the search jumps to an unrelated structure. A real change of electronic state at a given structure shows against its single point, and is then listed as a doubt."}, "known_errors": ["This sort of step hasn't been checked against measurements. Where 17 saddles from the same search were set against experiments, mostly for small molecules on silicon and metals, r²SCAN+rVV10's energy from the gas was off by 0.38 eV on average (70% of their mean size), and too low in 16.", "In a random 44 steps with a whole barrier, a harder search from another seed moved that by a mean 0.04 eV (3%), and lowered no highest saddle by over 0.05 eV, but in two it found only a barrier 0.3 or 0.5 eV (5 or 48%) higher. Of eight with a partial or stray path, it lowered one by 1.05 eV (75% of those barriers' mean). Of 11 with no barrier, it gave a saddle in one. ", "Energies are electronic ones, extrapolated to no smearing, with no zero-point, thermal or entropy terms and no spin–orbit coupling. They hold for this slab and coverage, and the slab's size wasn't varied for this case.", "The usual search tries only some starts, at nearby pairs of sites, so for a dissociation it can miss a much easier route, such as an attack from another side or by a farther atom."], "doubts": ["The p(2×2) buckling stands in for the real face's closely related c(4×2)."], "reacting_bonds": {"mechanism_searched": "One N–F bond parts. The halves were drawn towards open atoms of the surface, but are free to end anywhere, or to part further.", "site_and_mechanism": "with only F drawn to Ge", "bonds_to_break": ["F74–N73"], "pairs_that_the_search_drew_together": ["Ge50–F74"]}, "outcome": "One saddle was found on the path. The lowest product found with no other bond of the gas parted is another form of F (on 1 Ge) + NF₂ (on 1 Ge).", "values": [{"quantity": "barrier", "definition": "The energy of the saddle less that of the adsorbed complex. The path itself starts 0.05 eV above the latter, and no barrier between those two was calculated.", "eV": {"r²SCAN+rVV10": 0.15, "HSE06-D3(BJ)": 0.38, "rev-vdW-DF2": 0.1, "RPBE": 0.13}, "agreement": "The slab's 3 methods with dispersion span 0.28 eV, or 187% of r²SCAN+rVV10's value.", "zero_point_term_to_add_eV": {"r²SCAN+rVV10": -0.04}}, {"quantity": "saddle's energy from the gas", "definition": "The energy of the saddle less that of the reactants apart. It's negative where the saddle lies below the gas's level.", "eV": {"r²SCAN+rVV10": -0.11, "HSE06-D3(BJ)": 0.18, "rev-vdW-DF2": -0.08, "RPBE": 0.32}, "agreement": "The slab's 3 methods with dispersion disagree on the sign, and span 0.29 eV, or 264% of r²SCAN+rVV10's value. RPBE, without dispersion, has the opposite sign to r²SCAN+rVV10.", "zero_point_term_to_add_eV": {"r²SCAN+rVV10": -0.02}}, {"quantity": "reverse barrier", "definition": "The energy of the saddle less that of the path's end.", "eV": {"r²SCAN+rVV10": 3.14, "HSE06-D3(BJ)": 3.22, "rev-vdW-DF2": 2.85, "RPBE": 2.8}, "agreement": "The slab's 3 methods with dispersion span 0.37 eV, or 12% of r²SCAN+rVV10's value.", "zero_point_term_to_add_eV": {"r²SCAN+rVV10": -0.02}}, {"quantity": "largest rise", "definition": "Each method's own largest rise from one state to a later one, between the reactants and the products, among the states that it calculated. In r²SCAN+rVV10 it's from the adsorbed complex to the saddle.", "eV": {"r²SCAN+rVV10": 0.15, "HSE06-D3(BJ)": 0.38, "rev-vdW-DF2": 0.1, "RPBE": 0.32}, "agreement": "The slab's 3 methods with dispersion span 0.28 eV, or 187% of r²SCAN+rVV10's value.", "zero_point_term_to_add_eV": {"r²SCAN+rVV10": -0.04}}, {"quantity": "adsorption energy", "definition": "The energy of the adsorbed complex less that of the reactants apart. It's negative where the gas binds, before it reacts. Only places near the reacting sites were searched.", "eV": {"r²SCAN+rVV10": -0.26, "HSE06-D3(BJ)": -0.2, "rev-vdW-DF2": -0.18, "RPBE": 0.18}, "agreement": "The slab's 3 methods with dispersion agree on the sign, and span 0.08 eV, or 31% of r²SCAN+rVV10's value. RPBE, without dispersion, has the opposite sign to r²SCAN+rVV10.", "zero_point_term_to_add_eV": {"r²SCAN+rVV10": 0.02}}, {"quantity": "reaction energy", "definition": "The energy of the path's end less that of the reactants apart. It's negative where the step releases energy. The product is the minimum in which this path ends, and may not be the lowest.", "eV": {"r²SCAN+rVV10": -3.25, "HSE06-D3(BJ)": -3.04, "rev-vdW-DF2": -2.93, "RPBE": -2.49}, "agreement": "The slab's 3 methods with dispersion agree on the sign, and span 0.32 eV, or 10% of r²SCAN+rVV10's value. RPBE, without dispersion, has the same sign as r²SCAN+rVV10.", "zero_point_term_to_add_eV": {"r²SCAN+rVV10": 0.0}}, {"quantity": "reaction energy to the lowest product found", "definition": "The energy of the same bond's splitting, to the lowest product of a separate search over sites and conformers, which a learned potential proposed and DFT relaxed. No path to that product was calculated. This case's series take this value. In it N73 is bonded to F76, F75 and Ge52; F74 is bonded to Ge49.", "eV": {"r²SCAN+rVV10": -3.54, "HSE06-D3(BJ)": -3.37, "rev-vdW-DF2": -3.18, "RPBE": -2.77}, "agreement": "The slab's 3 methods with dispersion agree on the sign, and span 0.36 eV, or 10% of r²SCAN+rVV10's value. RPBE, without dispersion, has the same sign as r²SCAN+rVV10."}], "rate_constants": {"about": "log₁₀ of rates in s⁻¹ over one saddle at one site, by harmonic transition-state theory. Each takes its method's energies, and r²SCAN+rVV10's quantum vibrations of the atoms that the zero-point terms cover, with those under 50 cm⁻¹ raised to that. The spread is that of the methods with dispersion. It isn't the whole error, since tunnelling, other paths, anharmonic motion and the other atoms' entropy are left out. None is given where a barrier is too low for the theory, or from a molecule that the method binds by under 3kT. They haven't been checked against measurements, and aren't rates of growth or etching.", "tables": [{"of": "From the gas over the saddle. It's for a free site and an ideal gas at 1 Torr, and holds while adsorbed molecules mostly desorb again. None is given where they would mostly fill the site.", "rates": [{"celsius": 25, "log10_per_second": {"r²SCAN+rVV10": 3.8, "HSE06-D3(BJ)": -1.2, "rev-vdW-DF2": 3.3, "RPBE": -3.4}, "spread_in_decades": 5.0}, {"celsius": 250, "log10_per_second": {"r²SCAN+rVV10": 3.4, "HSE06-D3(BJ)": 0.5, "rev-vdW-DF2": 3.1, "RPBE": -0.7}, "spread_in_decades": 2.9}, {"celsius": 600, "log10_per_second": {"r²SCAN+rVV10": 3.3, "HSE06-D3(BJ)": 1.6, "rev-vdW-DF2": 3.2, "RPBE": 0.9}, "spread_in_decades": 1.7}]}, {"of": "From the adsorbed complex over the saddle. The molecule can desorb instead, so this doesn't rank gases by how readily they react.", "rates": [{"celsius": 25, "log10_per_second": {"r²SCAN+rVV10": 10.6, "HSE06-D3(BJ)": 6.8, "rev-vdW-DF2": 11.6, "RPBE": null}, "spread_in_decades": 4.8}, {"celsius": 250, "log10_per_second": {"r²SCAN+rVV10": 11.6, "HSE06-D3(BJ)": 9.4, "rev-vdW-DF2": 12.1, "RPBE": null}, "spread_in_decades": 2.7}, {"celsius": 600, "log10_per_second": {"r²SCAN+rVV10": 12.1, "HSE06-D3(BJ)": null, "rev-vdW-DF2": null, "RPBE": null}}]}, {"of": "Backwards from the path's end over the saddle.", "rates": [{"celsius": 25, "log10_per_second": {"r²SCAN+rVV10": -39.8, "HSE06-D3(BJ)": -41.1, "rev-vdW-DF2": -34.8, "RPBE": -34.1}, "spread_in_decades": 6.3}, {"celsius": 250, "log10_per_second": {"r²SCAN+rVV10": -16.9, "HSE06-D3(BJ)": -17.7, "rev-vdW-DF2": -14.1, "RPBE": -13.7}, "spread_in_decades": 3.6}, {"celsius": 600, "log10_per_second": {"r²SCAN+rVV10": -4.8, "HSE06-D3(BJ)": -5.2, "rev-vdW-DF2": -3.1, "RPBE": -2.8}, "spread_in_decades": 2.1}]}]}, "states": {"about": "All of these are r²SCAN+rVV10's, unless a key names another method. An atom's number is its place in the cell, and a bonded neighbour is any atom within about 1.3 times the sum of the covalent radii, which at a saddle can be a mere contact. Energies count from the surface before the step, with any arriving gas far away. An imaginary wavenumber is from DFT's curvature along a direction that the optimiser's model gave, so its size is a lower limit. Bader's charges are left out where their basins were doubtful, and on a slab with covalent bonds between like atoms, where their signs can mislead. Löwdin's are on another scale, and are too positive by the electrons that their orbitals miss, as their mean shows. A slab's gap and edges are those of the whole thin slab at its k-points, surface states and underside included, so they aren't the material's own. Those points omit Γ, so they can overstate even the slab's gap, and serve only to compare states. Where a molecule has no bound empty level, its LUMO is a state of its box. The dipole is the whole cell's, and is positive where its positive end is on top.", "in_order": [{"state": "the surface before the step", "is": "a minimum", "bonded_neighbours_Å": {"Ge50": "Ge47 2.53, Ge42 2.53, Ge53 2.53"}, "loewdin_charges_e": {"Ge50": -0.09, "mean of all atoms": 0.03}, "gap_eV": {"r²SCAN+rVV10": 0.42, "HSE06-D3(BJ)": 0.76}, "band_edges_from_the_vacuum_eV": {"r²SCAN+rVV10": {"highest_filled": -5.0, "lowest_empty": -4.58}, "HSE06-D3(BJ)": {"highest_filled": -5.1, "lowest_empty": -4.34}}, "dipole_e_Å": -0.15}, {"state": "the arriving gas", "is": "a molecule of NF₃", "lengths_Å": {"F74–N73": 1.38}, "bonded_neighbours_Å": {"N73": "F75 1.38, F76 1.38, F74 1.38", "F74": "N73 1.38"}, "loewdin_charges_e": {"N73": 0.61, "F74": -0.14, "mean of all atoms": 0.04}, "homo_lumo_gap_eV": {"r²SCAN+rVV10": 8.08, "HSE06-D3(BJ)": 9.71}}, {"state": "the adsorbed complex", "is": "a minimum off the path, the lowest that was found with the gas whole, which may lie at another site", "energy_eV": -0.26, "lengths_Å": {"F74–N73": 1.37, "N73–Ge53": 2.58, "F76–Ge53": 3.37}, "bonded_neighbours_Å": {"Ge53": "Ge46 2.45, Ge45 2.45, Ge50 2.55", "N73": "F75 1.37, F74 1.37, F76 1.38", "F74": "N73 1.37", "F76": "N73 1.38"}, "loewdin_charges_e": {"Ge53": 0.2, "N73": 0.63, "F74": -0.12, "F76": -0.12, "mean of all atoms": 0.03}, "gap_eV": {"r²SCAN+rVV10": 0.47, "HSE06-D3(BJ)": 0.82}, "dipole_e_Å": -0.04}, {"state": "the path's start", "is": "a minimum", "energy_eV": -0.21, "lengths_Å": {"F74–N73": 1.41, "Ge50–F74": 4.86}}, {"state": "the saddle", "is": "a saddle", "energy_eV": -0.11, "lengths_Å": {"F74–N73": 1.59, "Ge50–F74": 4.73}, "imaginary_wavenumber_per_cm": 388, "bonded_neighbours_Å": {"Ge50": "Ge42 2.51, Ge47 2.51, Ge53 2.53", "N73": "F75 1.35, F76 1.35, F74 1.59", "F74": "N73 1.59, Ge51 2.31"}, "loewdin_charges_e": {"Ge50": -0.12, "N73": 0.57, "F74": -0.24, "mean of all atoms": 0.03}, "gap_eV": {"r²SCAN+rVV10": 0.41, "HSE06-D3(BJ)": 0.79}, "dipole_e_Å": -0.05, "other_bonds_since_the_reactants": "Ge51–F74 formed"}, {"state": "the path's end", "is": "a minimum", "energy_eV": -3.25, "lengths_Å": {"F74–N73": 4.58, "Ge50–F74": 5.19}, "bonded_neighbours_Å": {"Ge50": "N73 1.98, Ge47 2.44, Ge42 2.44, Ge53 2.50", "N73": "F76 1.42, F75 1.42, Ge50 1.98", "F74": "Ge51 1.77"}, "loewdin_charges_e": {"Ge50": 0.37, "N73": 0.14, "F74": -0.49, "mean of all atoms": 0.03}, "gap_eV": {"r²SCAN+rVV10": 0.47, "HSE06-D3(BJ)": 0.82}, "dipole_e_Å": -0.66, "other_bonds_since_the_reactants": "Ge50–N73 and Ge51–F74 formed"}]}, "structures": {"about": "Positions in Å of the reacting groups and the atoms that hold them, with the vacuum along +z. The minima and saddles are r²SCAN+rVV10's. The slab is periodic in its plane, so two bonded atoms may be printed a cell apart.", "the path's start": "Ge42 7.22 7.10 14.06; Ge47 9.87 9.75 14.06; Ge50 8.95 8.03 15.66; Ge51 4.95 12.02 14.83; Ge53 10.63 6.34 14.83; N73 6.73 10.23 17.24; F74 5.75 11.21 17.48; F75 6.27 9.19 18.00; F76 7.77 10.71 17.99", "the saddle": "Ge42 7.21 7.09 14.05; Ge47 9.88 9.76 14.05; Ge50 8.93 8.04 15.62; Ge51 5.00 11.97 14.91; Ge53 10.64 6.33 14.85; N73 6.85 10.12 16.95; F74 5.73 11.24 16.98; F75 6.27 9.22 17.76; F76 7.76 10.72 17.75", "the path's end": "Ge42 7.07 7.01 13.99; Ge47 9.96 9.90 13.99; Ge50 9.06 7.91 15.08; Ge51 5.05 11.92 15.24; Ge53 10.82 6.15 14.81; N73 8.84 8.14 17.03; F74 5.60 11.37 16.82; F75 8.65 6.79 17.45; F76 10.18 8.38 17.44"}, "run_times": ["search for the step's paths with the learned potential PET-MAD and D3(BJ) (76 atoms): 703 s on 16 vCPUs (AMD EPYC).", "starts for a second search with the learned potential PET-MAD and D3(BJ) (76 atoms): 355 s on 8 vCPUs (AMD EPYC).", "searches for saddles and their ends with a learned potential, and not DFT (76 atoms): 15 s on one shared H100.", "r²SCAN+rVV10 relaxation, with the learned potential PET-MAD choosing the steps, 8 runs (72 to 76 atoms): 69 to 302 s each on 16 vCPUs (AMD EPYC, AMD EPYC 9755, Intel Xeon, Intel Xeon 6975P-C).", "r²SCAN+rVV10 single point, with a search for lower electronic states, 11 runs (72 to 76 atoms): 179 to 417 s each on 16 vCPUs (AMD EPYC, AMD EPYC 9755, Intel Xeon, Intel Xeon 6975P-C).", "r²SCAN+rVV10 relaxation of a molecule in the DFT code, with the learned potential PET-MAD choosing the steps (4 atoms): 17 s on 8 vCPUs (AMD EPYC).", "r²SCAN+rVV10 single point of a molecule in the DFT code, with a search for lower electronic states (4 atoms): 14 s on 8 vCPUs (AMD EPYC).", "r²SCAN+rVV10 search for saddles and their ends in the DFT code, with the learned potential PET-MAD choosing the steps (76 atoms): 3,403 s on 16 vCPUs (Intel Xeon).", "rev-vdW-DF2 single point, with a search for lower electronic states, 2 runs (72 to 76 atoms): 149 to 192 s each on 16 vCPUs (Intel Xeon, Intel Xeon 6975P-C).", "RPBE single point, with a search for lower electronic states, 2 runs (72 to 76 atoms): 149 to 230 s each on 16 vCPUs (AMD EPYC 9755, Intel Xeon).", "HSE06-D3(BJ) single point, with a search for lower electronic states (76 atoms): 26 s on one H100.", "rev-vdW-DF2 single point of a molecule in the DFT code, with a search for lower electronic states (4 atoms): 11 s on 8 vCPUs (AMD EPYC).", "RPBE single point of a molecule in the DFT code, with a search for lower electronic states (4 atoms): 6 s on 8 vCPUs (AMD EPYC).", "HSE06-D3(BJ) single point of a molecule in the DFT code, with a search for lower electronic states (4 atoms): 12 s on 8 vCPUs (AMD EPYC).", "HSE06-D3(BJ) single point, with a search for lower electronic states (72 atoms): 19 s on one H200.", "rev-vdW-DF2 single points on 3 structures in the DFT code, with a search for lower electronic states (76 atoms): 371 s on 16 vCPUs (AMD EPYC).", "RPBE single points on 3 structures in the DFT code, with a search for lower electronic states (76 atoms): 361 s on 16 vCPUs (AMD EPYC).", "HSE06-D3(BJ) single points on 3 structures in the DFT code, with a search for lower electronic states (76 atoms): 62 s on one H200.", "r²SCAN+rVV10 force constants by finite differences in the DFT code, 4 runs (72 to 76 atoms): 922 to 1,871 s each on 16 vCPUs (AMD EPYC 9755, Intel Xeon 6975P-C, Intel Xeon Platinum 8488C).", "r²SCAN+rVV10 force constants by finite differences in the DFT code (4 atoms): 47 s on 8 vCPUs (AMD EPYC)."]}